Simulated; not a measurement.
{"property": "binding of a point defect to a dislocation", "host": "SiC", "host_structure": "4H", "dislocation": "basal 90° Shockley partial", "burgers_vector": "1/3⟨1-100⟩, 1.78 Å long", "line": "⟨11-20⟩", "glide_plane": "(0001)", "core": "Si core", "form": "glide set, with the single-period reconstruction, which in r²SCAN lies 0.08 eV/Å above the lowest form found", "defect": "C in place of Si", "series": ["Substitutes for Si, and its vacancy, at the basal 90° Shockley partial (Si core; single period) in 4H-SiC, by defect", "C in place of Si at the dislocations of 4H-SiC, by dislocation"], "definition": "The defect's energy in the perfect crystal less that at its best place found at the core, each over the same cell without it, so that a positive value means attraction. The defect is defined by the atoms added and removed, and may take any shape. The main value has the Fermi level at the middle of each method's own gap, and on each side the charge that HSE06 makes stable there, among those found. The cores' own bands keep their filling.", "cell": "A periodic cell of 896 atoms, 12.3 Å long along the line, has two straight dislocations of opposite sign, joined by a ribbon of single Shockley stacking fault. Each lies 19 Å from the nearest other, and the cell was strained to cancel its mean stress, except along the line. The two cores are chemically unlike. One dislocation takes the defect.", "method": "Plane-wave PAW DFT in our DFT code, at 0 K, with no vibrations or spin–orbit coupling. Every run has a cutoff of 330 eV (the middle of its fade, and below the program's default for many elements) and Gaussian smearing of 0.01 eV. r²SCAN relaxed the structures, at its own lattice. The values in HSE06 and a dielectric-dependent r²SCAN hybrid (15.1% exact exchange, which is 1/ε∞ in r²SCAN) are single points on those. Each supercell's energy follows our DFT code's search for lower electronic states, magnetic ones included. The reference is a perfect supercell of 896 atoms with the same length along the line. Forces are under 0.02 eV/Å, at the k-point (¼, ¼, ¼). Charged cells have Kumagai and Oba's correction, with r²SCAN's static permittivity (a mean of 10.0), and the two cells are aligned by the potential at the atoms farthest from the cores. A charge counts only where our own test finds its carriers bound to the defect, and not spread through the cell or along a core. A carrier that only a hybrid's own relaxation would trap is missed.", "search": "At the core the learned potential PET-MAD made 57 relaxations, from unlike sites and from random leaps. At each charge of the main search another learned potential relaxed 35 starts. DFT relaxed 25 structures: the lowest of those and some sites picked for their strain or bonding, and at other charges its own lowest and some with a bond opened. The perfect crystal was searched likewise, with 8 in DFT.", "known_errors": "This kind of calculation missed its small check against measurements. In Si, r²SCAN binds neutral O 44% and neutral B 90% more strongly than measured, and neutral Au 53% more weakly, though measurements average over sites. A weaker check of sites, mostly against images of nitride alloys, passed with 9 of 10: in eight cases in GaN, AlN and diamond (four from one experiment) r²SCAN puts the solute on the observed side of the core, as its size alone would, and in GaN it picks the dislocation that gathers more Al, but not the one that gathers more Mg. Binding energies in other hosts, and the charge levels, are unchecked. In 15 repeats, a cell with 1.8 times the atoms changed r²SCAN's binding by 0.025 eV (3%) on average, and by up to 0.08 eV (20%) for a charged dopant in GaAs. In 5, a longer line changed it by 0.016 eV (1%) on average. In 29 random cases, two searches from different seeds, one twice as wide and neither with exchanges of atoms, gave main values within 0.05 eV in 25. For a vacancy and an interstitial in SiC they differed by 0.6 and 0.7 eV (19 and 66%). In 6 cases the energy at some charge differed by over 0.1 eV, so the other charges and the levels are less sure. On 67 bindings in 14 semiconductors, r²SCAN in VASP differed by 0.024 eV (2%) on average, and at most by 0.18 eV (43%), for Cu in InP. That leaves out five in which VASP ended in another spin state, and those in which it gave no value. In 58 tests of r²SCAN, PBEsol and RPBE on small cells, these settings gave forces within 0.5% of those at 600 eV with the default cores.", "charge": {"at_the_core": 0, "in_the_perfect_crystal": 0}, "binding_energy_eV": {"r²SCAN": 1.2, "HSE06": 1.13, "dielectric-dependent r²SCAN hybrid": 1.23}, "agreement": "All find attraction. They span 0.10 eV, or 8% of their mean size.", "by_charge": {"+2": {"r²SCAN at the core": "3 C at 1.48–1.53 Å, 0.0 μB", "r²SCAN in the perfect crystal": "leaves holes in a band"}, "+1": {"r²SCAN at the core": "3 C at 1.49–1.53 Å, 1.0 μB", "r²SCAN in the perfect crystal": "not calculated"}, "0": {"r²SCAN at the core": "3 C at 1.61–1.73 Å, 0.0 μB", "r²SCAN in the perfect crystal": "4 C at 1.67–1.68 Å, 0.0 μB", "binding_eV": {"r²SCAN": 1.2, "HSE06": 1.13}}, "−1": {"r²SCAN at the core": "3 C at 1.61–1.68 Å, 1.0 μB", "r²SCAN in the perfect crystal": "not calculated"}, "−2": {"r²SCAN at the core": "3 C at 1.60–1.61 Å, 0.0 μB", "r²SCAN in the perfect crystal": "leaves electrons in a band"}}, "charge_levels": {"about": "Transitions between the charges that count, in eV above the perfect crystal's valence edge, so with no shallow, hydrogen-like ones. HSE06 has only the charges that r²SCAN makes stable, or nearly so, in or near its gap, at the core or in the crystal. The core's are given only within the window in which the clean core stays neutral, as judged by the clean array's bands and by opening a bond to trap two carriers.", "r²SCAN": {"crystal's_gap": 2.61, "in_the_perfect_crystal": "none found", "window": [0.51, 2.07], "at_the_core": {"+2/+1": 0.75, "+1/0": 1.21}, "binding_eV_with_the_Fermi_level_at_the_window's_ends": [2.14, 1.2]}, "HSE06": {"crystal's_gap": 3.14, "in_the_perfect_crystal": "none found", "window": [0.76, 2.61], "at_the_core": {"+2/+1": 1.18, "+1/0": 1.45, "0/−2": 2.54}, "binding_eV_with_the_Fermi_level_at_the_window's_ends": [2.23, 1.27]}}, "by_place": {"about": "r²SCAN's binding at each unlike place that it relaxed, with the charge 0 there and in the perfect crystal. The crystal has hexagonal and cubic sites, and the reference is the lower, so a place of the other sort includes their difference.", "columns": ["x from the core's middle (Å)", "y", "the clean site's volume (% over the crystal's)", "nearest atoms", "binding (eV)"], "rows": [[1.0, 0.8, 10.5, "3 C at 1.61–1.73 Å", 1.2], [-1.2, 0.8, 13.2, "3 C at 1.62–1.74 Å", 1.17], [1.5, 0.8, 10.5, "3 C at 1.49–1.53 Å", 1.17], [-2.2, 3.2, -5.6, "4 C at 1.62–1.66 Å", 0.72], [-6.7, 10.6, 0.3, "4 C at 1.66–1.69 Å", 0.09, "between the dislocations"]]}, "structures_in_r²SCAN": {"about": "Of the main states. Atoms are given in Å from the guest, with z along the line, and at the core y normal to (0001). The crystal's nearest neighbours are 1.89 Å apart. A Löwdin charge depends on its basis, and suits only a comparison of the two places.", "clean_core": {"period_ang": 3.08, "in_6.16_ang_of_line": {"rings_of_3_4_5_or_7_atoms": {"5": 2, "7": 6}, "atoms_without_their_four_usual_neighbours": {"Si bonded to 3 C and 1 Si": 4}}, "shortest_and_longest_bonds_ang": {"Si–C": [1.84, 2.02], "Si–Si": [2.39, 2.39]}, "least_and_greatest_bond_angle_deg": [95, 134]}, "at_the_core": {"ang_from_the_core's_middle": 1.3, "side": "the extra half-plane's (compressed)", "clean_site's_Voronoi_volume_percent_over_the_crystal's": 10.5, "clean_site's_neighbours": {"C": 3, "Si": 1}, "electron's_potential_energy_at_the_clean_site_over_the_far_atoms'_eV": 0.27, "nearest_atoms": "3 C at 1.61–1.73 Å", "ang_off_its_site": 0.08, "host_atoms_that_moved_over_0.3_bonds": 0, "Lowdin_charge_e": -0.14, "moment_added_to_the_cell_muB": 0.0, "atoms": ["C 0.00 0.00 0.00", "C 0.19 1.59 0.21", "C 0.67 -0.70 -1.30", "C 0.70 -0.73 1.41", "Si -2.02 -0.08 -0.80", "Si -0.61 2.37 -1.27", "Si 2.54 -0.22 -1.34", "Si 0.36 -2.63 -1.25", "Si 1.94 2.28 0.24", "Si -0.64 2.34 1.78", "Si 2.54 -0.22 1.66", "Si 0.01 -0.05 -3.05", "Si 0.01 -0.07 3.05", "C -2.90 -0.85 0.60", "Si -2.17 -0.10 2.19", "C -2.34 1.73 -1.14", "Si 0.36 -2.63 1.74", "C -0.67 -3.25 0.28", "C 0.21 1.78 -2.85"]}, "in_the_perfect_crystal": {"nearest_atoms": "4 C at 1.67–1.68 Å", "ang_off_its_site": 0.01, "host_atoms_that_moved_over_0.3_bonds": 0, "Lowdin_charge_e": 0.11, "moment_added_to_the_cell_muB": 0.0, "relaxation_volume_from_the_cell's_pressure_ang3": -9.8, "atoms": ["C 0.00 0.00 0.00", "C -1.57 -0.56 0.00", "C 0.79 -0.56 1.37", "C 0.79 -0.56 -1.37", "C 0.00 1.68 0.00", "Si -2.61 0.00 -1.52", "Si -2.61 0.00 1.52", "Si 2.62 0.00 1.50", "Si 2.62 0.00 -1.50", "Si -0.88 2.46 -1.52", "Si -0.88 2.46 1.52", "Si 1.76 2.46 0.00", "Si -0.01 0.00 3.03", "Si -0.01 0.00 -3.03", "Si -1.73 -2.49 0.00", "Si 0.87 -2.49 1.50", "Si 0.87 -2.49 -1.50", "C 0.00 -3.18 0.00"]}}, "run_times": ["r²SCAN relaxation of the host alone in the dipole's cell, with a search for lower electronic states, in our DFT code (896 atoms): 529 s on 32 vCPUs (AMD EPYC).", "a search of a defect's sites and shapes, with the learned potential PET-MAD, 2 runs (896 atoms): 323 to 332 s each on 16 vCPUs (AMD EPYC).", "r²SCAN relaxation of the defect in the dipole's cell, with a search for lower electronic states, in our DFT code, 25 runs (896 atoms): 31 to 119 s each on one H100.", "relaxations with a learned potential, and not DFT, 8 runs (896 atoms): 5 to 16 s each on one shared H100.", "r²SCAN relaxation of the host after the guest has left, in the dipole's cell, with a search for lower electronic states, in our DFT code, 2 runs (896 atoms): 37 to 38 s each on one H100.", "HSE06 single point of the defect in the dipole's cell, with a search for lower electronic states, in our DFT code, 5 runs (896 atoms): 58 to 68 s each on one H100.", "HSE06 single point of the host alone in the dipole's cell, with a search for lower electronic states, in our DFT code (896 atoms): 61 s on one H200.", "r²SCAN relaxation of carriers that the clean core traps, in the dipole's cell, with a search for lower electronic states, in our DFT code, 2 runs (896 atoms): 951 to 1,239 s each on 32 vCPUs (AMD EPYC).", "HSE06 single point of carriers that the clean core traps, in the dipole's cell, with a search for lower electronic states, in our DFT code (896 atoms): 58 s on one H100.", "dielectric-dependent r²SCAN hybrid single point of the defect in the dipole's cell, with a search for lower electronic states, in our DFT code (896 atoms): 84 s on one H100.", "dielectric-dependent r²SCAN hybrid single point of the host alone in the dipole's cell, with a search for lower electronic states, in our DFT code (896 atoms): 83 s on one H100.", "r²SCAN relaxation of the host alone in the perfect supercell, with a search for lower electronic states, in our DFT code (896 atoms): 455 s on 32 vCPUs (AMD EPYC).", "r²SCAN relaxation of the defect in the perfect supercell, with a search for lower electronic states, in our DFT code, 8 runs (896 atoms): 30 to 40 s each on one H100.", "HSE06 single point of the defect in the perfect supercell, with a search for lower electronic states, in our DFT code (896 atoms): 62 s on one H100.", "HSE06 single point of the host alone in the perfect supercell, with a search for lower electronic states, in our DFT code (896 atoms): 61 s on one H200.", "dielectric-dependent r²SCAN hybrid single point of the defect in the perfect supercell, with a search for lower electronic states, in our DFT code (896 atoms): 85 s on one H100.", "dielectric-dependent r²SCAN hybrid single point of the host alone in the perfect supercell, with a search for lower electronic states, in our DFT code (896 atoms): 88 s on one H100."]}